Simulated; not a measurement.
{"formula": "Ba2(BO3)Br", "space_group": "P-3m1", "property": "point defect", "of": {"defect": "N on O's site"}, "method": {"name": "HSE06 supercell at one k-point, with the atoms held where r²SCAN left them after a search in PBEsol, and corrected for its size", "program": "VASP 6.6.1, with our DFT code for the band gap and the permittivities, and pydefect 0.10.1 for the correction"}, "notes": ["Charges from +1 to −1 were calculated, in a supercell of 56 atoms whose images lie 11.1 Å apart. There, at one mean-value k-point, away from Γ, VASP relaxed eleven defect structures with PBEsol, and then, with r²SCAN, the best at each charge that the defect held. A relaxation stops, often at its first step in the second functional, once it is predicted to gain under 4 meV more in the first or 8 meV in the second, and that gain is counted. One that runs out of steps may have up to 50 meV left. The size correction (after Kumagai and Oba) uses a static permittivity of 7.5 to 9.5 by axis.", "Each charge's spin was chosen at a k-point that splits degenerate levels, and in PBEsol unless another came close there, so a higher one may be the true one. Only the nearest neighbours are listed, so longer bonds may be left out.", "The remaining notes are on the crystal's structure and ground state.", "The gap in r²SCAN is typically 20 to 30% too narrow, by our tests."], "caution": "Some of these results are doubtful; see the notes after them.", "structure": {"cell": {"a": 5.527, "c": 11.089}, "sites": [["Ba", "2d", "1/3", "2/3", 0.0733], ["Ba", "2d", "1/3", "2/3", 0.7019], ["B", "2c", 0, 0, 0.1322], ["O", "6i", 0.1449, 0.8551, 0.8681], ["Br", "2d", "1/3", "2/3", 0.3874]], "relaxed_in": "r²SCAN", "starting_structure": "a calculated one from the Open Quantum Materials Database"}, "values": {"host_band_gap_eV": 4.89, "stable_charges": [1, 0, -1], "transition_levels": [{"charges": "+1/0", "above_valence_band_eV": 0.87, "below_conduction_band_eV": 4.02}, {"charges": "0/-1", "above_valence_band_eV": 2.69, "below_conduction_band_eV": 2.19}]}, "ground_state": {"method": "r²SCAN", "program": "our DFT code", "energy_above_hull_meV_per_atom": 0, "magnetic_order": "none"}, "notes_on_the_results": {"notes": ["VASP then ran HSE06 on three of the defect's structures and on the perfect cell, with the atoms held. Those are the states that were stable in r²SCAN or might become so, and the hybrid hasn't tested any other charge. The valence-band top is the perfect cell's highest level, moved by r²SCAN's step from its k-point to the true top, and the gap of 4.9 eV is HSE06's by our DFT code.", "As the Fermi level rises through the gap, the defect's charge goes from +1 to 0, then −1. (+1/0) lies 0.87 eV above the valence-band top and 4.02 eV below the conduction-band bottom. (0/−1) lies 2.69 eV above the valence-band top and 2.19 eV below the conduction-band bottom.", "Counting from the valence-band top, the study from r²SCAN's energies, in the same gap, has (+1/0) at 0.88 eV; (0/−1) at 2.71 eV.", "At a charge of −1, it has 1 B at 1.41 Å, where O had 1 B at 1.39 Å. At a charge of 0, with one unpaired electron and 77% of the atoms' spin on one N, it has 1 B at 1.43 Å, where O had 1 B at 1.39 Å. At a charge of +1, with two unpaired electrons and 77% of the atoms' spin on one N, it has 1 B at 1.49 Å, where O had 1 B at 1.39 Å.", "HSE06 often makes so wide a gap too narrow, by a few tenths of an eV or, in the widest, by over 2 eV, so levels may lie further from one edge or both than is given, and one just inside the true gap may be missed."], "on_the_method": {"known_error": "Only two deep acceptors' levels were checked, which were 0.06 and 0.13 eV deeper than measured."}}, "run_times": {"this_property": ["Our DFT code, r²SCAN single point (14 atoms, 36 k-points): 6 s on 4 vCPUs (Intel Xeon).", "Our DFT code, HSE06 single point with band energies (14 atoms, 36 k-points, bands at 1 k-point): 27 s on 16 vCPUs (Intel Xeon).", "Our DFT code, r²SCAN single point with band energies (14 atoms, 81 k-points, bands at 4 k-points): 6 s on 4 vCPUs (Intel Xeon).", "Our DFT code, r²SCAN DFPT Γ-point phonons, permittivity and Born charges with their ground state (14 atoms, 36 k-points, further k-points of its own for the field's response): 22 s on 16 vCPUs (AMD EPYC).", "pydefect, finite-size charge corrections, 12 runs: 2 to 3 s each on 4 vCPUs, summing to 30 s.", "Its runs, timed or not, include those on the perfect crystal, and the semilocal search for the defect's structures."]}}